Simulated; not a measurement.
{"formula": "NiS6F2", "space_group": "C2/m", "property": "surface energy and band edges", "of": {"face": "(0 1 0)", "termination": "F, with 2 S at 0.14 Å beneath it as cut"}, "method": {"name": "r²SCAN+rVV10 on a slab, with HSE06 for the band edges that are marked so", "program": "dft", "known_error": "In our tests on ten faces, ionisation energies were on average 0.4 eV off in HSE06 and 0.8 in r²SCAN, and up to 1.1 and 1.7 too low (MgO), and seven faces' affinities 0.3 and 0.4 eV off on average, and up to 0.9 and 1.2; the surface energy is untested."}, "notes": ["Layers, chains or molecules can stay where the learned potential left them, with forces under the limit, so the outer atoms' moves are unsure.", "The cut breaks no bond between nearest neighbours.", "The slab is bare and stoichiometric. A learned potential (PET-OMat) chose its cut and starting positions, from which r²SCAN+rVV10 relaxed it, with its middle held. A reconstruction may have been missed.", "The remaining notes are on the crystal's structure and ground state.", "The gap in r²SCAN+rVV10 is typically 20 to 30% too narrow, by our tests."], "caution": "Some of these results are doubtful; see the notes after them.", "values": {"surface_energy_J_per_m2": 0.22, "ionisation_energy_eV": 6.19, "electron_affinity_eV": 5.04, "ionisation_energy_hse06_eV": 6.77, "electron_affinity_hse06_eV": 4.17, "gap_at_face_eV": 1.16, "tensile_surface_stress_averaged_over_directions_N_per_m": 0.2, "outer_atoms_move_out_from_slab_middle_A": {"F": -0.08}}, "structure": {"cell": {"a": 7.801, "b": 11.214, "c": 4.044, "beta": 108.67}, "sites": [["Ni", "2a", 0, 0, 0], ["S", "4i", 0.2446, 0, 0.4552], ["S", "8j", 0.1214, 0.3534, 0.6883], ["F", "4g", 0, 0.1592, 0]], "relaxed_in": "r²SCAN+rVV10", "starting_structure": "a calculated one from the Open Quantum Materials Database", "slab": {"atoms": 36, "thickness_A": 22.4, "surface_cell": {"a": 4.04, "b": 7.55, "gamma": 101.8}}}, "ground_state": {"method": "r²SCAN+rVV10", "program": "dft", "energy_above_hull_meV_per_atom": 211, "magnetic_order": "none"}, "notes_on_the_results": {"notes": ["The band edges in HSE06 rest on its gap for the crystal, of 2.60 eV. If this gap lies between the filled and the empty d levels of Ni, HSE06 may overstate it, since in pyrite it sets such levels over 1 eV farther apart than GW does (Zhang and Jiang, 2021, Front. Chem. 9, 747972).", "The remaining notes are on the crystal's structure and ground state.", "The crystal's relaxation began in space group P-1 with 9 atoms in the primitive cell, and ended within 0.03 Å of the higher symmetry of space group C2/m."]}, "run_times": {"this_property": ["The learned potential PET-OMat, first guess at the structure, which DFT may not use (9 atoms): 12 s on 4 vCPUs (AMD EPYC).", "The learned potential PET-OMat, screening and relaxations of candidate slabs, 3 runs (at most 128 atoms): from 47 s (1 face) to 9.8 min (14 faces) on 16 vCPUs, summing to 12 min.", "r²SCAN+rVV10 single point, 9 runs: from 9 s (9 atoms, 240 k-points) to 48 s (54 atoms, 20 k-points, cell with vacuum) on 16 vCPUs (AMD EPYC), summing to 3.1 min.", "r²SCAN+rVV10 single point, 5 runs: from 8 s (9 atoms, 75 k-points) to 23 s (27 atoms, 4 k-points, cell with vacuum) on 4 vCPUs (AMD EPYC), summing to 73 s.", "r²SCAN+rVV10 relaxation in a fixed cell, 6 runs (cell with vacuum): from 15 s (27 atoms, 9 k-points, 7 steps) to 83 s (54 atoms, 12 k-points, 8 steps) on 16 vCPUs (AMD EPYC), summing to 4.0 min.", "r²SCAN+rVV10 single point with band energies, 3 runs (cell with vacuum): from 32 s (45 atoms, 9 k-points, bands at 20 k-points) to 98 s (54 atoms, 20 k-points, bands at 20 k-points) on 16 vCPUs (AMD EPYC), summing to 2.7 min.", "r²SCAN+rVV10 single point with band energies, 2 runs (9 atoms, bands at 1 k-point): 8 s (45 k-points) and 13 s (112 k-points) on 4 vCPUs (AMD EPYC).", "HSE06 single point with band energies (9 atoms, 112 k-points, bands at 5 k-points): 17 s on 16 vCPUs (AMD EPYC).", "HSE06 single point, 3 runs (cell with vacuum): from 15 s (27 atoms, 4 k-points) to 75 s (36 atoms, 6 k-points) on 16 vCPUs (AMD EPYC), summing to 2.0 min.", "Together these used 6.5 vCPU-hours.", "These runs were for 3 cuts of its faces together."]}}